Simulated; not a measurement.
{"formula": "Am3Bi", "space_group": "P6_3/mmc", "property": "relaxed structure and formation energy", "method": {"name": "r²SCAN+rVV10", "program": "dft", "known_error": "On compounds of Pa to Cm in our tests, with or without rVV10, it missed over 50 measured formation enthalpies by 0.07 to 0.08 eV per atom and 147 volumes by 2.2% on average."}, "notes": ["DFT took every step of the relaxation. No distortion of lower symmetry was looked for, except any that an order of spins or orbitals brings, so the crystal may be unstable against one.", "The values with spin–orbit coupling rest on a further run, with no atom moved and the spins started along c. All the others leave it out. With Pa to Cm we haven't tested the coupling's effect on the formation energy against measurement, and it can differ much between functionals and between programs.", "The hull is built from a list of measured and predicted phases of these elements, in the same method. Most of those were relaxed by a learned potential and then loosely by DFT, which in a few left the potential's cell as it was.", "In our tests the cohesive energies of Th to Cm missed by up to 1 eV per atom.", "Without spin–orbit coupling, which lowers free atoms of Tl, Pb, Bi and Po, the cohesive energy is too high.", "The density takes Am's mass number as 243.", "The states at the Fermi level are averaged over about 0.1 eV.", "Our list of phases has no other structure of this formula, so none was compared.", "Nearly all the compounds of Am from which the hull is built are copies of like elements' compounds, so a missing competing phase is likelier than usual.", "A partly filled 5f shell has several states in r²SCAN, and a calculation can end in one that is up to 0.1 eV per atom above the lowest, with another gap and another ranking of the magnetic orders. In our tests, r²SCAN's volumes for metals with moments on americium ran from 4 to 15% too large. In our tests against measurement, r²SCAN bound trivalent americium too weakly, by about 0.8 eV for each Am atom, and tetravalent by 0.4. So it can make americium divalent where it really isn't.", "The moments on americium are the spins alone, without the orbital moment. In trivalent americium, the usual kind, the orbital moment cancels the spin, so americium may really have no moment.", "Americium has no stable isotope, so this crystal is radioactive.", "DFT can miss strong correlation in the 5f bands of americium, so the real states at the Fermi level may be quite different.", "r²SCAN+rVV10 can give a metal moments that are too large, or that the real one lacks, and can choose the wrong order."], "caution": "Some of these results are doubtful; see the notes after them.", "structure": {"cell": {"a": 7.004, "c": 5.684}, "sites": [["Am", "6h", 0.8283, 0.6566, 0.25], ["Bi", "2c", "1/3", "2/3", 0.25]], "relaxed_in": "r²SCAN+rVV10", "before_relaxation": {"source": "a guess, made by putting other elements into another crystal's structure, with its cell estimated from like compounds, by learned potentials and a fit to DFT's volumes", "space_group": "P6_3/mmc", "cell": {"a": 6.975, "c": 5.612}, "sites": [["Am", "6h", 0.8263, 0.6526, 0.25], ["Bi", "2c", "1/3", "2/3", 0.25]]}}, "values": {"formation_energy_eV_per_atom": -0.575, "energy_above_hull_meV_per_atom": 2, "cohesive_energy_eV_per_atom": 3.18, "band_gap_eV": 0.0, "states_at_fermi_level_per_eV_per_atom": 0.91, "unenhanced_sommerfeld_coefficient_mJ_per_K2_per_mol_of_atoms": 2.15, "density_g_per_cm3": 12.9, "volume_Å3_per_atom": 30.19, "magnetic_order": "ferromagnetic", "kind_of_order_is_decided_in_this_method": true, "net_moment_μB_per_formula_unit": 22.26, "formation_energy_with_spin_orbit_eV_per_atom": -0.522, "band_gap_with_spin_orbit_eV": 0.0, "states_at_fermi_level_with_spin_orbit_per_eV_per_atom": 1.28, "dimensions_of_bonding": 3, "is_polar": false, "nearest_neighbours_Å": {"Am–Am": 3.4, "Am–Bi": 3.45}, "neighbours": {"Am": "8 Am (2 at 3.40, 4 at 3.52 and 2 at 3.61 Å) and 4 Bi (2 at 3.45 and 2 at 3.50 Å) [anticuboctahedron]", "Bi": "12 Am (6 at 3.45 and 6 at 3.50 Å) [anticuboctahedron]"}, "lowest_mixture_of_other_formulas": [{"formula": "Am2Bi", "space_group": "I4/mmm", "share_of_atoms": 0.75, "formation_energy_eV_per_atom": -0.769, "structure_is_by_analogy": true}, {"formula": "Am", "share_of_atoms": 0.25}], "energy_above_that_mixture_meV_per_atom": 2}, "notes_on_the_results": {"notes": ["The formation energy is relative to double hcp Am (antiferromagnetic in r²SCAN+rVV10, unlike the real metal) and rhombohedral Bi.", "The relaxed crystal is itself among the listed phases, one built by analogy with a form of Eu₃Bi.", "Spin–orbit coupling's change in the states at the Fermi level is so large that it may come from a sharp peak in the density of states, and is then unreliable."]}, "run_times": {"relaxation_and_ground_state": ["r²SCAN+rVV10 single point, 4 runs (8 atoms, spin-polarised): from 61 s to 2.5 min (both of those: 252 k-points, light settings) on 4 vCPUs (Intel Xeon), summing to 6.4 min.", "r²SCAN+rVV10 single point, 9 runs (spin-polarised): from 27 s (8 atoms, 252 k-points, light settings) to 1.8 min (16 atoms, 180 k-points) on 16 vCPUs (Intel Xeon), summing to 8.8 min.", "r²SCAN+rVV10 relaxation, 3 runs (spin-polarised): from 99 s (8 atoms, 189 k-points, 6 steps) to 5.2 min (16 atoms, 80 k-points, 7 steps) on 16 vCPUs (Intel Xeon), summing to 8.8 min.", "r²SCAN+rVV10 single point with band energies (8 atoms, 441 k-points, bands at 106 k-points, spin-polarised): 59 s on 16 vCPUs (Intel Xeon).", "r²SCAN+rVV10 single point with density of states (8 atoms, 80 k-points, 640-point k-mesh for the density of states, spin-polarised): 25 s on 16 vCPUs (Intel Xeon).", "r²SCAN+rVV10+SOC single point with density of states (8 atoms, 80 k-points, 640-point k-mesh for the density of states): 2.7 min on 16 vCPUs (Intel Xeon).", "Together these used 6.2 vCPU-hours."]}}